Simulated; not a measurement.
{"formula": "LaZn3Ti4O12", "space_group": "Im-3", "property": "electric field gradients and quadrupole couplings", "method": {"name": "r²SCAN+U (U = 1.4 eV on Ti)", "program": "dft", "known_error": "In our tests on 74 crystals, none a known magnet or with a U, 83 quadrupole couplings lay typically 10% from the measured ones, but small ones can be far off, and in four salts with nearly degenerate d orbitals Fe's Mössbauer splittings were mostly 1.6 to 3 times too large."}, "notes": ["The gradients are for atoms at rest. Vzz is the tensor's principal value of largest size. A coupling is the size of eQVzz/h, for the isotope's tabulated quadrupole moment Q (Stone, IAEA, INDC(NDS)-0833, 2021).", "The gradients are those of the magnetic state, whose order, uneven filling of the orbitals or slight distortion can give a site a gradient or an asymmetry that the structure's symmetry forbids. Where it makes a site's atoms differ, the largest is given. An NQR line leaves out the hyperfine field of that order, which would split it.", "The remaining notes are on the crystal's structure and ground state.", "r²SCAN+U can choose the wrong magnetic order, or give one to a crystal that really has none."], "caution": "Some of these results are doubtful; see the notes after them.", "structure": {"cell": {"a": 7.513}, "sites": [["La", "2a", 0, 0, 0], ["Zn", "6b", 0, 0.5, 0.5], ["Ti", "8c", 0.25, 0.25, 0.25], ["O", "24g", 0, 0.1827, 0.3005]], "relaxed_in": "r²SCAN+U (U = 1.4 eV on Ti)", "starting_structure": "a calculated one from the Open Quantum Materials Database"}, "values": {"sites": {"La": {"Vzz_1e21_V_per_m2": 0.0}, "Zn": {"Vzz_1e21_V_per_m2": 15.3, "asymmetry": 0.1, "Vzz_axis": "along ⟨100⟩", "isotope": "67Zn", "quadrupole_coupling_size_MHz": 45.1, "highest_NQR_line_MHz": 13.5}, "Ti": {"Vzz_1e21_V_per_m2": -1.99, "asymmetry": 0.0, "isotope": "49Ti", "quadrupole_coupling_size_MHz": 11.9, "highest_NQR_line_MHz": 2.55}, "O": {"Vzz_1e21_V_per_m2": -2.11, "asymmetry": 0.69, "isotope": "17O", "quadrupole_coupling_size_MHz": 1.31, "highest_NQR_line_MHz": 0.364}}}, "ground_state": {"method": "r²SCAN+U", "program": "dft", "energy_above_hull_meV_per_atom": 60, "magnetic_order": "ferromagnetic"}, "notes_on_the_results": {"notes": ["Among the atoms of Zn, Vzz lies along 3 different directions.", "At Ti and O, a coarser mesh of k-points may change the gradient by up to a quarter, or by 0.04 × 10²¹ V/m² where it is small.", "The remaining notes are on the crystal's structure and ground state.", "The Ti ions lie on a symmetry axis and, by a rough count from the net moment, may have their d level partly filled, and no run started from a Jahn–Teller distortion that alternates from ion to ion. So r²SCAN+U could have missed a gap that needs such a distortion, or an order of the orbitals or charges.", "The electrons with a U may settle in several states, and this is the lowest that a search found in this cell.", "The ground state's Fermi level lies about 0.8 eV above a gap of about 2.1 eV, with 1 electron between them for every 20 atoms.", "The crystal comes out as a metal with its U, which suits insulators: a U favours moments, and an order of charges or orbitals that would open a gap can be missed."]}, "run_times": {"this_property": ["r²SCAN+U single point with electric field gradients, 2 runs (20 atoms, spin-polarised): 16 s (8×8×8 k-mesh) and 17 s (864 k-points) on 16 vCPUs (AMD EPYC)."]}}